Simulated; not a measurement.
{"formula": "CdSiN2", "space_group": "Pna2_1", "property": "band gap", "method": {"name": "HSE06, without phonons or spin–orbit coupling, but for the values that name the coupling", "program": "dft", "known_error": "In our tests on 150 semiconductors to which it gave 1 to 4 eV, HSE06 missed the measured gap by 0.3 eV on average, and was up to about 1 eV too narrow in ionic ones."}, "notes": ["Coordinates of k are in the reciprocal axes of the conventional cell."], "caution": "The crystal's structure or ground state is in some doubt; see the notes after the results.", "structure": {"cell": {"a": 5.379, "b": 6.714, "c": 5.25}, "sites": [["Cd", "4a", 0.0756, 0.1241, 0], ["Si", "4a", 0.0628, 0.6248, 0.0036], ["N", "4a", 0.0375, 0.5801, 0.3303], ["N", "4a", 0.1244, 0.1696, 0.4274]], "relaxed_in": "r²SCAN", "starting_structure": "a calculated one from the Alexandria database"}, "values": {"band_gap_eV": 2.81, "gap_type": "indirect", "valence_top_at": "zone-boundary point k = (0, 0.5, 0.5)", "conduction_bottom_at": "Γ", "least_direct_gap_eV": 3.34, "least_direct_gap_at": "Γ", "band_gap_with_spin_orbit_eV": 2.8}, "ground_state": {"method": "r²SCAN", "program": "dft", "energy_above_hull_meV_per_atom": 17, "band_gap_eV": 1.99, "magnetic_order": "none"}, "notes_on_the_results": {"notes": ["The gap with spin–orbit coupling is HSE06's, less the 0.01 eV that the coupling takes from the gap in r²SCAN on this structure.", "The remaining notes are on the crystal's structure and ground state.", "Learned potentials relaxed some other structures of this formula and put them higher, and DFT didn't calculate them, so one may still be lower."]}, "run_times": {"this_property": ["HSE06 single point with band energies (16 atoms, 54 k-points, bands at 1 k-point): 28 s on 16 vCPUs (AMD EPYC).", "r²SCAN+SOC single point with band energies (16 atoms, 54 k-points, with a search for the band edges over many further k-points): 43 s on 16 vCPUs (AMD EPYC).", "Together these used 19 vCPU-minutes.", "Of these, the runs added for a study of the band edges with spin–orbit coupling (methods run: r²SCAN+SOC) used 11 vCPU-minutes.", "A calculation may also rest on runs that weren't added for it."]}}